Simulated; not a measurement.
{"formula": "GeSb2Te4", "space_group": "R3m", "property": "spin–orbit splittings at the band edges", "method": {"name": "r²SCAN with spin–orbit coupling", "program": "dft", "known_error": "In our tests on 11 semiconductors with no atom heavier than tellurium, r²SCAN's split-off energies were typically 5% under the measured ones (in Carrier and Wei, arXiv:cond-mat/0403409), while its gaps are usually too narrow, and its spin splittings have had only one test against measurement (Sakano et al., arXiv:1205.3005)."}, "notes": ["The bands, and so the gap, were made self-consistent with spin–orbit coupling, with no atom moved.", "The remaining notes are on the crystal's structure and ground state.", "Without spin–orbit coupling, a narrow gap in r²SCAN+rVV10 of a compound of Sb, Te, Hg or Tl can be too wide as well as too narrow.", "With spin–orbit coupling a gap in r²SCAN+rVV10 is usually too narrow, so it needn't be nearer the real one than the gap without."], "caution": "The crystal's structure or ground state is in some doubt; see the notes after the results.", "structure": {"cell": {"a": 4.243, "c": 41.948}, "sites": [["Ge", "3a", 0, 0, 0], ["Sb", "3a", 0, 0, 0.1452], ["Sb", "3a", 0, 0, 0.5739], ["Te", "3a", 0, 0, 0.2821], ["Te", "3a", 0, 0, 0.4379], ["Te", "3a", 0, 0, 0.7], ["Te", "3a", 0, 0, 0.8603]], "relaxed_in": "r²SCAN+rVV10", "starting_structure": "a calculated one from the Materials Project"}, "values": {"r²SCAN_gap_without_the_coupling_eV": 0.25, "r²SCAN_gap_with_the_coupling_eV": 0.0}, "ground_state": {"method": "r²SCAN+rVV10", "program": "dft", "energy_above_hull_meV_per_atom": 15, "magnetic_order": "none"}, "notes_on_the_results": {"notes": ["With the coupling any gap is under 0.05 eV in this functional, so there are no band edges to tell of.", "The remaining notes are on the crystal's structure and ground state.", "Another structure of this formula, one from Alexandria in space group R-3m, lies 7 meV per atom below the crystal."]}, "run_times": {"this_property": ["r²SCAN single point, 2 runs (7 atoms): 5 s (49 k-points) and 8 s (196 k-points) on 4 vCPUs (AMD EPYC 9R45).", "r²SCAN single point with band energies, 3 runs (7 atoms, 121 k-points): from 6 s (bands at 3 k-points) to 14 s (bands at 88 k-points) on 4 vCPUs, summing to 30 s.", "r²SCAN+SOC single point with band energies (7 atoms, 100 k-points, with a search for the band edges over many further k-points): 47 s on 16 vCPUs (AMD EPYC).", "Together these used 15 vCPU-minutes."]}}